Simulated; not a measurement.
{"formula": "Ca2Sn2Se5", "space_group": "Cmc2_1", "property": "band gap", "method": {"name": "HSE06, without phonons or spin–orbit coupling, but for the values that name the coupling", "program": "dft", "known_error": "In our tests on 27 semiconductors to which it gave under 1 eV, HSE06 missed the measured gap by 0.2 eV on average."}, "notes": ["HSE06's band edges were sought on its k-mesh, at points where the ground state's bands lie at or near their edges, and where its own levels pointed to a narrower gap. So a place that symmetry doesn't fix is usually taken from those bands, and is only rough.", "The change that spin–orbit coupling makes to the gap is from HSE06 made self-consistent with it.", "Coordinates of k are in the reciprocal axes of the conventional cell."], "values": {"band_gap_eV": 0.43, "gap_type": "indirect", "valence_top_at": "near k = (0.18, 1, 0)", "conduction_bottom_at": "Γ", "least_direct_gap_eV": 0.91, "least_direct_gap_at": "Γ", "band_gap_with_spin_orbit_eV": 0.43, "least_direct_gap_with_spin_orbit_eV": 0.89}, "structure": {"cell": {"a": 4.035, "b": 19.067, "c": 12.669}, "sites": [["Ca", "4a", 0, 0.1253, 0], ["Ca", "4a", 0, 0.1376, 0.3435], ["Sn", "4a", 0, 0.2086, 0.6357], ["Sn", "4a", 0, 0.4529, 0.2449], ["Se", "4a", 0, 0.0281, 0.6182], ["Se", "4a", 0, 0.2833, 0.9807], ["Se", "4a", 0, 0.334, 0.3321], ["Se", "4a", 0, 0.3507, 0.6672], ["Se", "4a", 0, 0.4732, 0.9068]], "relaxed_in": "r²SCAN+rVV10", "starting_structure": "a calculated one from the Open Quantum Materials Database"}, "ground_state": {"method": "r²SCAN+rVV10", "program": "dft", "energy_above_hull_meV_per_atom": 96, "band_gap_eV": 0.13, "band_gap_with_spin_orbit_eV": 0.13, "magnetic_order": "none"}, "run_times": {"this_property": ["HSE06 single point with band energies, 2 runs (18 atoms, 60 k-points): 84 s (bands at 3 k-points) and 91 s (bands at 5 k-points) on 32 vCPUs (Intel Xeon).", "HSE06 single point with band energies (18 atoms, 10 k-points, bands at 1 k-point): 33 s on 16 vCPUs (Intel Xeon).", "HSE06+SOC single point with band energies (18 atoms, 10 k-points, bands at 1 k-point): 2.3 min on 32 vCPUs (Intel Xeon).", "Together these used 2.9 vCPU-hours."]}}